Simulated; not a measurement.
{"formula": "Sc2Mg2Tc", "space_group": "I4/mmm", "property": "plasma frequency and Fermi velocity", "method": {"name": "r²SCAN", "program": "The DFT code and BoltzTraP2 26.3.1", "known_error": "In our tests on 28 metals, its plasma frequencies missed the measured ones by 13% in the median and were mostly too high, most of all in the magnets Fe and FeSn, at 1.7 and 2.6 times the measured."}, "notes": ["BoltzTraP2 interpolated the bands from 456 irreducible k-points. The sums over the Fermi surface are at 300 K, without spin–orbit coupling. The plasma frequency is Drude's, unscreened. All electrons are taken to have one mean free path λ, which isn't calculated. Correlations that make electrons heavier are left out."], "structure": {"cell": {"a": 3.327, "c": 18.842}, "sites": [["Sc", "4e", 0, 0, 0.4216], ["Mg", "4e", 0, 0, 0.1969], ["Tc", "2a", 0, 0, 0]], "relaxed_in": "r²SCAN", "starting_structure": "a calculated one from the Alexandria database"}, "values": {"plasma_frequency_eV": 4.2, "rms_fermi_velocity_1e5_m_per_s": 4.66, "resistivity_times_mean_free_path_1e-16_ohm_m2": 15.3, "lowest_plasma_frequency_eV": 3.91, "highest_plasma_frequency_eV": 4.35, "resistivity_times_mean_free_path_along_best_axis_1e-16_ohm_m2": 14.9, "resistivity_times_mean_free_path_along_worst_axis_1e-16_ohm_m2": 16.2}, "ground_state": {"method": "r²SCAN", "program": "dft", "energy_above_hull_meV_per_atom": 0, "magnetic_order": "none"}, "notes_on_the_results": {"notes": ["The plasma frequency is 4.35 eV in the ab plane and 3.91 along c, with a root mean square of 4.20. On their own k-mesh, these sums have 0.65 states per eV and atom at the Fermi level.", "The resistivity times λ is 14.9 × 10⁻¹⁶ Ω m² in the ab plane and 16.2 along c, with a harmonic mean of 15.3."]}, "run_times": {"this_property": ["r²SCAN single point with band energies, 4 runs (5 atoms, 576 k-points): from 7 s (bands at 72 k-points) to 9 s (bands at 320 k-points) on 4 vCPUs (AMD EPYC), summing to 33 s.", "r²SCAN single point with band energies (5 atoms, 576 k-points, bands at 456 k-points): 6 s on 16 vCPUs (Intel Xeon).", "BoltzTraP2, band interpolation and Boltzmann transport, 3 runs (5 atoms, 5 bands): from 7 s (72 irreducible k-points) to 12 s (456 irreducible k-points) on 4 vCPUs (AMD EPYC), summing to 28 s.", "Together these used 5.7 vCPU-minutes."]}}